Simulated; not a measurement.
{"formula": "Cu2CdSnSeS3", "space_group": "Cm", "property": "second-order optical susceptibility", "method": {"name": "r²SCAN perturbation theory to third order, for the electrons at low frequency with the ions held", "program": "The DFT code, with our own scripts for the figures over directions", "known_error": "The error of these figures isn't known, since our tests against measurement counted no such run."}, "notes": ["The response has local fields but no excitons, and keeps r²SCAN's own gap, which is about 0.2 eV on its k-mesh, though a mesh can miss the band edges.", "Copper's filled 3d levels lie too high in r²SCAN, which often makes the gap far too narrow, so the electrons' response may be several times too large.", "A direction in square brackets is a lattice vector's.", "Where a cation has a lone pair, as Pb, Bi and Sn can, r²SCAN can greatly overstate the polar distortion, as it did in PbTiO₃ and Sn₂P₂S₆.", "The values leave out spin–orbit coupling.", "The remaining notes are on the crystal's structure and ground state.", "r²SCAN puts Cu's and Ag's filled d levels too high, so such a compound's gap is typically 0.6 to 1.1 eV too narrow, and can close."], "caution": "Some of these results are doubtful; see the notes after them.", "structure": {"cell": {"a": 7.983, "b": 7.986, "c": 6.79, "beta": 125.66}, "sites": [["Cu", "4b", 0, 0.2354, 0], ["Cd", "2a", 0.4931, 0, 0.4782], ["Sn", "2a", 0.9869, 0, 0.4844], ["Se", "2a", 0.3792, 0, 0.773], ["S", "2a", 0.8859, 0, 0.7622], ["S", "4b", 0.3524, 0.2596, 0.2079]], "relaxed_in": "r²SCAN", "starting_structure": "a calculated one from the Open Quantum Materials Database"}, "values": {"powder_d_pm_per_V": null, "largest_d_with_pump_and_harmonic_polarised_alike_pm_per_V": null}, "ground_state": {"method": "r²SCAN", "program": "dft", "energy_above_hull_meV_per_atom": 17, "magnetic_order": "none"}, "notes_on_the_results": {"notes": ["This run failed a check, so its figures are only in these notes, as calculated, and aren't given as values. In r²SCAN the gap is only 0.23 eV, under our limit of 0.3 eV, below which a response of third order may be far off. In r²SCAN the least direct gap is only 0.23 eV, under our limit of 0.7 eV, below which a response of third order depends strongly on the gap, and may not be converged.", "d = χ⁽²⁾/2 in pm/V, with x along a, y along b and z normal to both: d₃₃ = −411, d₃₁ = +263, d₃₂ = −194, d₁₁ = +24.4, d₁₂ = −20.3, d₁₃ = −17.7, and symmetry gives the rest.", "Kurtz and Perry's root mean square over orientations, as for a powder, is 257 pm/V. With the pump and its harmonic polarised alike, d reaches 412 pm/V, along [102].", "The electrons' refractive index at low frequency is 3.201 for light polarised along b; 3.216 at θ = 85° from z and φ = 180° from x; 3.442 at θ = 5° from z and φ = 0° from x (x lies along a, and z is normal to a and b). Miller's ratio, the powder's d over the cube of the mean susceptibility of 9.81, is 0.272 pm/V. The run bounds its own numerical error at 4.94 pm/V in an entry of d."]}, "run_times": {"this_property": ["r²SCAN DFPT Raman tensors and χ⁽²⁾ with their ground state (8 atoms, 4×4×4 k-mesh, 448-point k-mesh for the density and further k-points of its own for the field's response): 23 min on 16 vCPUs (AMD EPYC)."]}}